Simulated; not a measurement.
{"formula": "Sc3MgRu2", "space_group": "P4/mmm", "property": "electron–phonon coupling and superconductivity", "method": {"name": "Harmonic phonons and their coupling to the electrons by linear response in r²SCAN, without spin–orbit coupling, and then the isotropic Eliashberg equations, with an assumed μ* of 0.13, the conventional value (arXiv:cond-mat/9604124), which we take at the phonons' root mean square energy", "program": "dft", "known_error": "In our tests on 39 superconductors it gave 0.3 to 5.5 times the measured transition temperature, and typically 1.3 times, on 20 its λ was typically 1.5 times the value inferred from experiment, and a few metals that hardly superconduct, or don't, got transitions of up to 12 K."}, "notes": ["The mesh of phonons stands for a supercell 13 Å wide. The electrons' smearing of 0.4 eV, with which the phonons were calculated, can hide a weak charge-density wave. For the sums over the Fermi surface, the phonons and their coupling were interpolated onto a much denser mesh.", "A transition temperature of zero means that none was found down to 0.1 K."], "structure": {"cell": {"a": 3.243, "c": 10.778}, "sites": [["Sc", "1a", 0, 0, 0], ["Sc", "2g", 0, 0, 0.2852], ["Mg", "1d", 0.5, 0.5, 0.5], ["Ru", "2h", 0.5, 0.5, 0.1528]], "relaxed_in": "r²SCAN", "starting_structure": "a calculated one from the Materials Project"}, "values": {"electron_phonon_coupling_lambda": 0.24, "lambda_by_the_element_that_moves": {"Sc": 0.12, "Mg": 0.04, "Ru": 0.09}, "three_lowest_branches_share_of_lambda_percent": 28, "most_strongly_coupled_share_of_the_zone_that_gives_half_of_lambda_percent": 39, "superconducting_temperature_K": 0.0, "superconducting_temperature_at_other_mu_star_K": {"0.10": 0, "0.16": 0}, "superconducting_temperature_anisotropic_K": 0.0, "sommerfeld_coefficient_with_phonon_enhancement_mJ_per_K2_per_mol_of_formula_units": 9.9, "states_of_both_spins_at_fermi_level_per_eV_per_atom": 0.56, "plasma_energy_eV": 4.7, "root_mean_square_fermi_speed_1e6_m_per_s": 0.54, "coupling_weighted_logarithmic_mean_phonon_energy_meV": 18, "coupling_weighted_root_mean_square_phonon_energy_meV": 22, "lambda_times_mean_square_phonon_energy_meV2": 120, "phonon_energy_below_which_half_of_lambda_lies_meV": 21, "highest_phonon_energy_meV": 39}, "ground_state": {"method": "r²SCAN", "program": "dft", "energy_above_hull_meV_per_atom": 0, "magnetic_order": "none"}, "notes_on_the_results": {"notes": ["With an eighth of the points on the mesh for the Fermi surface, λ comes out 2% lower. The full mesh's density of states is within 3% of the converged one. The phonons' own mesh wasn't refined. At q = (0, 0, 0.5), q = (0.5, 0, 0.5) and q = (0.5, 0.5, 0.5) in the reciprocal axes of the cell that is given, where a distortion would double the primitive cell, the phonons are merely interpolated, so an instability there could be missed."]}, "run_times": {"this_property": ["r²SCAN single point, 2 runs (6 atoms): 4 s (100 k-points) and 14 s (726 k-points) on 4 vCPUs (Intel Xeon).", "r²SCAN relaxation (6 atoms, 324 k-points, 2 steps): 9 s on 4 vCPUs (Intel Xeon 6975P-C).", "r²SCAN DFPT electron–phonon coupling with its ground state, Boltzmann resistivity and Eliashberg equations (6 atoms, 432 k-points, 16-point q-mesh, 8,192-point fine k- and q-mesh): 27 min on 60 vCPUs (Intel Xeon).", "Together these used 27 vCPU-hours."]}}